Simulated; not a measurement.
{"formula": "BaSrO2", "space_group": "R-3m", "property": "point defect", "of": {"defect": "La on Ba's site"}, "method": {"name": "DD-RSH-CAM supercell at one k-point, with the atoms held where r²SCAN left them after a search in PBEsol, and corrected for its size", "program": "VASP 6.6.1, with our DFT code for the band gap and the permittivities, and pydefect 0.10.1 for the correction", "known_error": "Seventeen donors' levels were 0.19 eV from measured ones on average, but the six deeper than 0.1 eV were 0.4 off and the worst 1.7."}, "notes": ["Charges from +1 to −1 were calculated, in a supercell of 48 atoms whose images lie 10.0 Å apart. There, at one mean-value k-point, away from Γ, VASP relaxed ten defect structures with PBEsol, and then, with r²SCAN, the best at each charge that the defect held. A relaxation stops, often at its first step in the second functional, once it is predicted to gain under 4 meV more in the first or 8 meV in the second, and that gain is counted. One that runs out of steps may have up to 50 meV left. The size correction (after Kumagai and Oba) uses a static permittivity of 28 to 29 by axis.", "Only the nearest neighbours are listed, so longer bonds may be left out.", "The remaining notes are on the crystal's structure and ground state.", "The gap in r²SCAN is typically 20 to 30% too narrow, by our tests."], "caution": "Some of these results are doubtful; see the notes after them.", "values": {"host_band_gap_eV": 5.38, "stable_charges": [1, 0], "transition_levels": [{"charges": "+1/0", "above_valence_band_eV": 5.38, "below_conduction_band_eV": 0.0, "kind": "shallow donor"}]}, "structure": {"cell": {"a": 3.775, "c": 18.621}, "sites": [["Ba", "3a", 0, 0, 0], ["Sr", "3b", 0, 0, 0.5], ["O", "6c", 0, 0, 0.2448]], "relaxed_in": "r²SCAN", "starting_structure": "a calculated one from the Materials Project"}, "ground_state": {"method": "r²SCAN", "program": "our DFT code", "energy_above_hull_meV_per_atom": 23, "magnetic_order": "none"}, "notes_on_the_results": {"notes": ["VASP then ran DD-RSH-CAM on two of the defect's structures and on the perfect cell, with the atoms held. Those are the states that were stable in r²SCAN or might become so, with any other spin that lay lowest in PBEsol but that neither of the two could hold, and the hybrid hasn't tested any other charge. The valence-band top is the perfect cell's highest level, moved by r²SCAN's step from its k-point to the true top, and the gap of 5.4 eV is DD-RSH-CAM's by our DFT code. DD-RSH-CAM's share of exact exchange falls from 100% at short range to 27% at long range, which is the inverse of the crystal's electronic permittivity, and is half way between at 0.4 Å.", "As the Fermi level rises through the gap, the defect's charge goes from +1 to 0. (+1/0) is shallow: no deeper state of its electron was found, and a hydrogen-like model with a calculated band mass of 0.5 free-electron masses binds it by under 0.01 eV. No negative state was found to be stable in the gap.", "Counting from the valence-band top, the study from r²SCAN's energies, in HSE06's gap of 4.0 eV, has (+1/0) shallow, under 0.01 eV from the conduction-band bottom by a hydrogen-like model.", "At a charge of +1, it has 6 O at 2.49 Å, where Ba had 6 O at 2.73 Å.", "In DD-RSH-CAM some of the charge is in a band at a charge of 0, so that state is left out.", "Where La has a partly filled d or f shell, its levels are less sure, since its structures and spins come from semilocal functionals, and a hybrid too can misplace such a shell. At a charge of −1 the extra electrons spread widely from each of the search's usual starting structures that settled in PBEsol, whose conduction band lies too low. So four distorted starting structures were relaxed again at a k-point where that band lies 0.52 eV higher. None gave a settled structure with those electrons localised in the gap. A DX centre isn't ruled out.", "These further numbers aren't settled. A state at a charge of 0 isn't counted, since some of the charge is in a band. If it is counted, then by DD-RSH-CAM's own states, at +1 and 0, (+1/0) lies 0.23 eV below the conduction-band bottom. The energy of so spread an electron depends on the cell. At its one k-point, the perfect crystal's lowest empty level lies 0.36 eV above the conduction-band bottom, and the electron gains up to 0.49 eV by exchange with itself.", "A shallow level's depth isn't the hybrid's own, since the model takes its mass and permittivity from the study in r²SCAN. In our tests on nine oxides of Zn, Cd or main-group metals, DD-RSH-CAM's gap was always wider than the measured one, by 0.7 eV on average. So this gap may be too wide, and levels may lie nearer one edge or both than is given.", "The remaining notes are on the crystal's structure and ground state.", "Learned potentials relaxed some other structures of this formula and put them higher, and DFT didn't calculate them, so one may still be lower."]}, "run_times": {"this_property": ["Our DFT code, r²SCAN DFPT permittivity and Born charges with their ground state (4 atoms, 108 k-points, further k-points of its own for the field's response): 5 s on 4 vCPUs (AMD EPYC 9R45).", "Our DFT code, RPA@r²SCAN dielectric matrix at one q-point with its ground state (4 atoms, 4 k-points, 688 empty bands, 150 eV screening cutoff): 3 s on 4 vCPUs (AMD EPYC).", "Our DFT code, DD-RSH-CAM single point (4 atoms, 64 k-points): 10 s on 16 vCPUs (Intel Xeon).", "Our DFT code, r²SCAN single point (4 atoms, 108 k-points): 3 s on 4 vCPUs (Intel Xeon 6975P-C).", "Our DFT code, HSE06 single point (4 atoms, 64 k-points): 4 s on 16 vCPUs (AMD EPYC).", "Our DFT code, r²SCAN single point with band energies (4 atoms, 256 k-points, bands at 4 k-points): 4 s on 4 vCPUs (AMD EPYC 9R45).", "Our DFT code, r²SCAN DFPT Γ-point phonons, permittivity and Born charges with their ground state (4 atoms, 108 k-points, further k-points of its own for the field's response): 30 s on 4 vCPUs (Intel Xeon Platinum 8259CL).", "pydefect, finite-size charge corrections, 10 runs: 1 to 4 s each on 4 vCPUs, summing to 21 s.", "Its runs, timed or not, include those on the perfect crystal, and the semilocal search for the defect's structures."]}}